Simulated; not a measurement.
{"formula": "Ca2Fe2Si2N", "space_group": "C2/m", "property": "plasma frequency and Fermi velocity", "method": {"name": "r²SCAN", "program": "The DFT code and BoltzTraP2 26.3.1", "known_error": "In our tests on 28 metals, its plasma frequencies missed the measured ones by 13% in the median and were mostly too high, most of all in the magnets Fe and FeSn, at 1.7 and 2.6 times the measured."}, "notes": ["BoltzTraP2 interpolated the bands from 1284 irreducible k-points. The sums over the Fermi surface are at 300 K, without spin–orbit coupling, averaged over magnetic domains. The plasma frequency is Drude's, unscreened. All electrons are taken to have one mean free path λ, which isn't calculated. Correlations that make electrons heavier are left out.", "These are the figures of the magnetic order that is given, and can change much with that order.", "The remaining notes are on the crystal's structure and ground state.", "r²SCAN can give a metal moments that are too large, or that the real one lacks, and can choose the wrong order."], "caution": "The crystal's structure or ground state is in some doubt; see the notes after the results.", "structure": {"cell": {"a": 10.853, "b": 3.913, "c": 6.983, "beta": 130.63}, "sites": [["Ca", "4i", 0.4363, 0, 0.7131], ["Fe", "4i", 0.1974, 0, 0.0879], ["Si", "4i", 0.1496, 0, 0.7042], ["N", "2a", 0, 0, 0]], "relaxed_in": "r²SCAN", "starting_structure": "a calculated one, made by putting other elements into a structure from the Materials Project or the Crystallography Open Database and relaxing it with the learned potential PET-OMat"}, "values": {"plasma_frequency_eV": 1.88, "rms_fermi_velocity_1e5_m_per_s": 2.46, "resistivity_times_mean_free_path_1e-16_ohm_m2": 36.8, "lowest_plasma_frequency_eV": 1.64, "highest_plasma_frequency_eV": 2.0, "resistivity_times_mean_free_path_along_best_axis_1e-16_ohm_m2": 32.8, "resistivity_times_mean_free_path_along_worst_axis_1e-16_ohm_m2": 43.1}, "ground_state": {"method": "r²SCAN", "program": "dft", "energy_above_hull_meV_per_atom": 106, "magnetic_order": "antiferromagnetic"}, "notes_on_the_results": {"notes": ["The plasma frequency is 2.00 eV along b, 1.98 at 20° from the normal to the bc plane and 1.64 at 20° from c, with a root mean square of 1.88. On their own k-mesh, these sums have 0.36 states per eV and atom at the Fermi level.", "The resistivity times λ is 32.8 × 10⁻¹⁶ Ω m² at 16° from the normal to the bc plane, 36.0 along b and 43.1 at 16° from c, with a harmonic mean of 36.8.", "The remaining notes are on the crystal's structure and ground state.", "In its magnetic order, a distortion strains the crystal by up to 0.3% and shifts atoms by up to 0.01 Å, which is averaged out in the structure that is given."]}, "run_times": {"this_property": ["r²SCAN single point with band energies, 6 runs (14 atoms, 480 k-points, spin-polarised): from 47 s (bands at 492 k-points) to 79 s (bands at 642 k-points) on 16 vCPUs (AMD EPYC), summing to 6.6 min.", "BoltzTraP2, band interpolation and Boltzmann transport, 3 runs (14 atoms, 10 bands): from 3 s (162 irreducible k-points) to 9 s (1,284 irreducible k-points) on 4 vCPUs (AMD EPYC), summing to 16 s.", "Together these used 1.8 vCPU-hours."]}}